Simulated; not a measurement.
{"formula": "SrTaIr2Al", "space_group": "I-4m2", "property": "relaxed structure and formation energy", "method": {"name": "r²SCAN", "program": "dft", "known_error": "On alloys and other crystals with few anions or none in our tests, it missed measured formation enthalpies by 0.05 eV per atom and volumes by 1.5% on average. Its competing phases and elements may have used any of our builds. Put on one zero, their energies agreed within 0.13 meV per atom in nine of ten, but about one magnetic run in fifty ended in another state."}, "notes": ["A learned potential took the relaxation's first steps, and DFT finished it. No distortion of lower symmetry was looked for, except any that an order of spins or orbitals brings, so the crystal may be unstable against one.", "The values with spin–orbit coupling rest on a further run, with no atom moved. All the others leave it out.", "The hull is built from a list of measured and predicted phases of these elements, in the same method. Most of those were relaxed by a learned potential and then loosely by DFT, which in a few left the potential's cell as it was.", "In our tests the cohesive energies of 22 transition metals missed by 0.4 eV per atom on average, and a compound carries its elements' errors in proportion.", "The states at the Fermi level are averaged over about 0.1 eV.", "Our list of phases has no other structure of this formula, so none was compared."], "values": {"formation_energy_eV_per_atom": -0.668, "energy_above_hull_meV_per_atom": 53, "cohesive_energy_eV_per_atom": 6.19, "band_gap_eV": 0.0, "states_at_fermi_level_per_eV_per_atom": 0.67, "unenhanced_sommerfeld_coefficient_mJ_per_K2_per_mol_of_atoms": 1.58, "density_g_per_cm3": 11.25, "volume_Å3_per_atom": 20.07, "magnetic_order": "none", "formation_energy_with_spin_orbit_eV_per_atom": -0.666, "band_gap_with_spin_orbit_eV": 0.0, "states_at_fermi_level_with_spin_orbit_per_eV_per_atom": 0.59, "dimensions_of_bonding": 3, "is_polar": false, "nearest_neighbours_Å": {"Ir–Al": 2.57, "Ta–Ir": 2.57, "Sr–Ir": 3.28}, "neighbours": {"Sr": "8 Ir at 3.28 Å, 4 Ta at 3.51 Å and 4 Al at 3.51 Å", "Ta": "4 Ir at 2.57 Å, 4 Al at 2.99 Å and 4 Sr at 3.51 Å [distorted cuboctahedron]", "Ir": "2 Ta at 2.57 Å, 2 Al at 2.57 Å, 1 Ir at 2.69 Å and 4 Sr at 3.28 Å", "Al": "4 Ir at 2.57 Å, 4 Ta at 2.99 Å and 4 Sr at 3.51 Å [distorted cuboctahedron]"}, "lowest_mixture_of_other_formulas": [{"formula": "Ir2TaAl", "space_group": "P4/mmm", "share_of_atoms": 0.8, "formation_energy_eV_per_atom": -0.901, "structure_is_from": "Alexandria"}, {"formula": "Sr", "share_of_atoms": 0.2}], "energy_above_that_mixture_meV_per_atom": 53}, "structure": {"cell": {"a": 4.231, "c": 11.214}, "sites": [["Sr", "2a", 0, 0, 0], ["Ta", "2c", 0, 0.5, 0.25], ["Ir", "4e", 0, 0, 0.3801], ["Al", "2d", 0, 0.5, 0.75]], "relaxed_in": "r²SCAN", "before_relaxation": {"source": "a calculated one from the Alexandria database", "space_group": "I-4m2", "cell": {"a": 4.251, "c": 11.292}, "sites": [["Sr", "2a", 0, 0, 0], ["Ta", "2c", 0, 0.5, 0.25], ["Ir", "4e", 0, 0, 0.3802], ["Al", "2d", 0, 0.5, 0.75]]}}, "notes_on_the_results": {"notes": ["The formation energy is relative to fcc Sr (ferromagnetic in r²SCAN, unlike the real metal; the moments lower that metal by about 8 meV per Sr atom), bcc Ta, fcc Ir and fcc Al.", "No lower state came from starting with parallel or opposed spins."]}, "run_times": {"relaxation_and_ground_state": ["The learned potential PET-MAD, first guess at the structure, which DFT may not use (5 atoms): 8 s on 4 vCPUs (AMD EPYC).", "r²SCAN single point, 10 runs: from 6 s (5 atoms, 400 k-points, light settings) to 32 s (10 atoms, 200 k-points, spin-polarised, light settings) on 4 vCPUs (Intel Xeon), summing to 2.3 min.", "r²SCAN single point (10 atoms, 288 k-points, spin-polarised, light settings): 28 s on 16 vCPUs (Intel Xeon).", "r²SCAN relaxation (5 atoms, 400 k-points, 5 steps): 20 s on 4 vCPUs (Intel Xeon).", "r²SCAN single point with band energies (5 atoms, 512 k-points, bands at 187 k-points): 39 s on 4 vCPUs (Intel Xeon).", "r²SCAN single point with density of states (5 atoms, 243 k-points, 1,944-point k-mesh for the density of states): 24 s on 4 vCPUs (Intel Xeon).", "r²SCAN+SOC single point with density of states (5 atoms, 243 k-points, 1,944-point k-mesh for the density of states): 24 s on 16 vCPUs (Intel Xeon).", "Together these used 29 vCPU-minutes."]}}